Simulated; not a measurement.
{"formula": "La3Ga5SnO14", "space_group": "P321", "property": "effective masses", "method": {"name": "r²SCAN without spin–orbit coupling or phonons, as the bare bands' conductivity masses, averaged over each edge's carriers at 300 K", "program": "The DFT code and BoltzTraP2 26.3.1", "known_error": "We have no test on bands as narrow as its holes', whose masses depend strongly on the functional, and whose real carriers often hop as small polarons, while in our tests the electrons' masses of 12 semiconductors were 8% off HSE06's."}, "notes": ["A carrier's mass is the harmonic mean over directions.", "The distance to the next band is the least at one k-point, among the states within 0.1 eV of the edge.", "Coordinates of k are in the reciprocal axes of the conventional cell.", "The remaining notes are on the crystal's structure and ground state.", "The gap in r²SCAN is typically 20 to 30% too narrow, by our tests."], "structure": {"cell": {"a": 8.281, "c": 5.167}, "sites": [["La", "3e", 0.4279, 0, 0], ["Ga", "2d", "1/3", "2/3", 0.4697], ["Ga", "3f", 0.7558, 0, 0.5], ["Sn", "1a", 0, 0, 0], ["O", "2d", "1/3", "2/3", 0.8191], ["O", "6g", 0.0828, 0.2266, 0.7585], ["O", "6g", 0.147, 0.6886, 0.3049]], "relaxed_in": "r²SCAN", "starting_structure": "a measured one from the Crystallography Open Database"}, "values": {"electron_mass_mₑ": 0.43, "electron_masses_by_direction_mₑ": {"in the ab plane": 0.44, "along c": 0.42}, "electron_density_of_states_mass_mₑ": 0.42, "effective_density_of_conduction_states_at_300_K_per_cm3": 6.9e+18, "conduction_bottom_at": "Γ", "distance_to_the_next_conduction_band_eV": 1.24, "hole_mass_mₑ": 4.5, "hole_masses_by_direction_mₑ": {"in the ab plane": 3.6, "along c": 9.8}, "hole_density_of_states_mass_mₑ": 7.5, "effective_density_of_valence_states_at_300_K_per_cm3": 5.2e+20, "valence_top_at": "near k = (0, 0, 0.42)", "distance_to_the_next_valence_band_eV": 0.0}, "ground_state": {"method": "r²SCAN", "program": "dft", "energy_above_hull_meV_per_atom": 0, "magnetic_order": "none"}, "run_times": {"this_property": ["r²SCAN single point with band energies, 5 runs (23 atoms, 36 k-points): from 16 s (bands at 31 k-points) to 61 s (bands at 320 k-points) on 16 vCPUs (AMD EPYC), summing to 3.0 min.", "r²SCAN single point with band energies (23 atoms, 36 k-points, bands at 1 k-point): 15 s on 4 vCPUs (AMD EPYC).", "BoltzTraP2, band interpolation and Boltzmann transport (23 atoms, 9 bands, 199 irreducible k-points): 4 s on 4 vCPUs (Intel Xeon).", "Together these used 49 vCPU-minutes."]}}